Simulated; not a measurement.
{"formula": "Rb3Ce3HfS8", "space_group": "R-3m", "property": "orbital make-up of the electronic states", "method": {"name": "r²SCAN+rVV10, with Löwdin's projections of the states", "program": "our DFT code", "known_error": "In our tests on 61 crystals, our DFT code and VASP agreed within 0.05 eV on a centre and 1 point on a share nine times in ten, but another choice of orbitals often changes a share by 10 to 60% of itself, and typically moves a centre by 0.1 eV, or by 0.3 for an early metal's d and 0.7 for a metal's p."}, "notes": ["Our DFT code projects the states on free atoms' orbitals, made orthogonal by Löwdin's method, and our own script averages over energy, so counts and shares are approximate.", "A shell's centre is the mean energy of the middle 80% of its filled states, over all its element's atoms, and its marks are the means around their 10% and 90% points. Its count includes its share of the bonds, so a formally empty shell has one too.", "Energies are from the valence-band top, and states are counted down to −12 eV, or −17 for Rb 4p, Ce 5d, Hf 5d and S 3p. A shell may have gaps between its marks, so its centre is a mean and needn't be a level. Weight in a distant band can pull a mark far out, and the centre too.", "The shares of the highest filled and the lowest empty state are means over any states that are degenerate with them. Those within 0.3 eV can differ, since a flatter band nearby can outweigh that state.", "The rest of the states lies in shells that aren't named, such as most elements' outer s, or in no orbital, as between the atoms. Most metals' empty p shells aren't projected on, so their neighbours' counts and shares take in part of that weight.", "The d shell of Ce is wide enough to take in part of the neighbours' states, so its weight in the filled states can be too high.", "These states are calculated without spin–orbit coupling, which would split Ce 4f, Hf 5d and Rb 4p.", "The remaining notes are on the crystal's structure and ground state.", "r²SCAN leaves the 4f electron of trivalent Ce at the Fermi level, which can make an insulator a metal. A partly filled 4f shell has several states in r²SCAN, and a calculation can end in one that is up to 0.1 eV per atom above the lowest.", "Beside the open 4f shell of trivalent Ce, Eu or Yb, the gap in r²SCAN+rVV10 usually opens at the 4f levels, and was 4 to 8 times too narrow in our tests on five oxides.", "r²SCAN+rVV10 can choose the wrong magnetic order, or give one to a crystal that really has none."], "caution": "The crystal's structure or ground state is in some doubt; see the notes after the results.", "values": {"filled_shells": {"Rb 4p": {"electrons_per_atom": 6.0, "centre_eV": -11.81, "lower_mark_eV": -12.4, "upper_mark_eV": -11.6}, "Ce 5d": {"electrons_per_atom": 1.7, "centre_eV": null, "lower_mark_eV": null, "upper_mark_eV": -2.7}, "Ce 4f": {"electrons_per_atom": 1.2, "centre_eV": -0.32, "lower_mark_eV": -2.6, "upper_mark_eV": 0.0}, "Hf 5d": {"electrons_per_atom": 2.5, "centre_eV": null, "lower_mark_eV": null, "upper_mark_eV": -3.3}, "S 3p": {"electrons_per_atom": 4.8, "centre_eV": -3.22, "lower_mark_eV": -4.3, "upper_mark_eV": -2.2}}, "shares_within_0.3_eV_of_the_valence_band_top_percent": {"Ce 4f": 99, "Ce 5d": 1}, "shares_within_0.3_eV_of_the_conduction_band_bottom_percent": {"Ce 5d": 43, "Hf 5d": 24, "Ce 4f": 14, "S 3p": 10, "the rest": 10}, "shares_of_the_highest_filled_state_percent": {"Ce 4f": 100}, "shares_of_the_lowest_empty_state_percent": {"Ce 5d": 53, "Hf 5d": 25, "S 3p": 10, "the rest": 12}, "other_spins_edge_below_the_valence_band_top_eV": 0.03, "other_spins_edge_above_the_conduction_band_bottom_eV": 0.04, "top_and_bottom_have_opposite_spins": false}, "structure": {"cell": {"a": 8.218, "c": 23.163}, "sites": [["Rb", "9d", 0.5, 0, 0.5], ["Ce", "9e", 0.5, 0, 0], ["Hf", "3a", 0, 0, 0], ["S", "6c", 0, 0, 0.2667], ["S", "18h", 0.1515, 0.8485, 0.0619]], "relaxed_in": "r²SCAN+rVV10", "starting_structure": "a calculated one from the Alexandria database"}, "ground_state": {"method": "r²SCAN+rVV10", "program": "our DFT code", "energy_above_hull_meV_per_atom": 23, "magnetic_order": "ferrimagnetic", "kind_of_order_is_decided_in_this_method": false}, "notes_on_the_results": {"notes": ["Part of Ce 5d lies far down, among the s bands, which pull its lower mark down to −12.9 eV, and can pull its centre too, which comes out at −4.60 eV, so neither is given as a value.", "Part of Hf 5d lies far down, among the s bands, which pull its lower mark down to −12.0 eV, and can pull its centre too, which comes out at −4.61 eV, so neither is given as a value.", "The highest energy at which Rb 4p holds most of the states is −11.35 eV, and the next band begins 6.10 eV above that.", "The remaining notes are on the crystal's structure and ground state.", "The magnetic order is undecided, since the states that were compared may fill their orbitals differently."]}, "run_times": {"this_property": ["Our DFT code, r²SCAN+rVV10 single point with density of states (15 atoms, 5×5×5 k-mesh, 8×8×8 k-mesh for the density of states, spin-polarised): 3.5 min on 16 vCPUs (Intel Xeon)."]}}